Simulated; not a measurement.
{"formula": "KCeGaS4", "space_group": "P2_1/m", "property": "effective masses", "method": {"name": "r²SCAN+rVV10 without spin–orbit coupling or phonons, as the bare bands' conductivity masses, averaged over each edge's carriers at 300 K", "program": "The DFT code and BoltzTraP2 26.3.1"}, "notes": ["A carrier's mass is the harmonic mean over directions.", "The distance to the next band is the least at one k-point, among the states within 0.1 eV of the edge.", "A density-of-states mass gives the effective density of states at 300 K, and can lie under the conductivity mass where a band isn't parabolic.", "Values are capped at 50 mₑ. A heavier mass is only rough, and the interpolation's noise can make it far too light.", "The remaining notes are on the crystal's structure and ground state.", "r²SCAN leaves the 4f electron of trivalent Ce at the Fermi level, which can make an insulator a metal. A partly filled 4f shell has several states in r²SCAN, and a calculation can end in one that is up to 0.1 eV per atom above the lowest."], "caution": "Some of these results are doubtful; see the notes after them.", "structure": {"cell": {"a": 6.483, "b": 6.508, "c": 8.616, "beta": 108.32}, "sites": [["K", "2e", 0.2468, 0.25, 0.4427], ["Ce", "2e", 0.2648, 0.25, 0.9429], ["Ga", "2e", 0.7257, 0.25, 0.8231], ["S", "2e", 0.9273, 0.25, 0.657], ["S", "2e", 0.9439, 0.25, 0.0855], ["S", "4f", 0.485, 0.5115, 0.7882]], "relaxed_in": "r²SCAN+rVV10", "starting_structure": "a calculated one from the Alexandria database"}, "values": {"electron_mass_mₑ": 34, "electron_masses_by_direction_mₑ": {"along a": 18, "along b": 32, "normal to the ab plane": "over 50"}, "electron_density_of_states_mass_mₑ": 24, "effective_density_of_conduction_states_at_300_K_per_cm3": 3e+21, "conduction_bottom_at": "Γ", "distance_to_the_next_conduction_band_eV": 0.0, "hole_mass_mₑ": 0.61, "hole_masses_by_direction_mₑ": {"along b": 0.26, "along a": 1.2, "normal to the ab plane": 5.8}, "hole_density_of_states_mass_mₑ": 1.0, "effective_density_of_valence_states_at_300_K_per_cm3": 2.6e+19, "valence_top_at": "Γ", "distance_to_the_next_valence_band_eV": 0.48}, "ground_state": {"method": "r²SCAN+rVV10", "program": "dft", "energy_above_hull_meV_per_atom": 79, "magnetic_order": "none"}, "notes_on_the_results": {"notes": ["Electrons, whose edge lies at Γ: 18.1 mₑ along a, 31.8 along b and 1800 normal to the ab plane, with a harmonic mean of 34.3. Their density-of-states mass, with all bands and valleys, is 24.4 mₑ. At the edge's own wavevector, the next band lies 0.07 eV higher. Among the states within 0.1 eV of the edge, that vertical distance falls to zero.", "The gap of these bands, 0.48 eV, is well under HSE06's with spin–orbit coupling, 1.17, so a light band's mass is probably too light.", "The conduction band may be cerium's 4f, which r²SCAN misplaces.", "The remaining notes are on the crystal's structure and ground state.", "In r²SCAN+rVV10, a gap as narrow as this crystal's is often half the real one, or less.", "Its Ce comes out tetravalent, with no moment, which is doubtful in a compound without N, O, F or Cl: in our tests Ce was trivalent in all 30 such compounds that had a gap and a measured structure, though most of their formulas ask for that. So the real crystal, if it exists, may have moments on Ce, and then a narrower gap or none, whatever the method's usual error."], "on_the_method": {"known_error": "We have no test on bands as narrow as its electrons', whose masses depend strongly on the functional, and whose real carriers often hop as small polarons."}}, "run_times": {"this_property": ["r²SCAN+rVV10 single point with band energies, 6 runs (14 atoms, 72 k-points): from 9 s (bands at 254 k-points) to 29 s (bands at 259 k-points) on 16 vCPUs, summing to 1.9 min.", "BoltzTraP2, band interpolation and Boltzmann transport (14 atoms, 16 bands, 741 irreducible k-points): 37 s on 4 vCPUs (AMD EPYC).", "Together these used 33 vCPU-minutes."]}}